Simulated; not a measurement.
{"formula": "V5MnRu4", "space_group": "P4/mmm", "property": "magnetic moments under pressure", "method": {"name": "r²SCAN, from cells of slightly less and more volume with the shape and atoms relaxed, at 0 K", "program": "dft", "known_error": "In our tests of r²SCAN on three strongly magnetic metals, the net moment's fall with pressure was within 12% of the measured one in two of them, but three times too small in YFe₂, and in 29 crystals whose d ln m/d ln V was 1 or more, another meta-GGA found no magnetic order in half, and typically differed by a factor of two in the rest."}, "notes": ["The remaining notes are on the crystal's structure and ground state.", "r²SCAN can give a metal moments that are too large, or that the real one lacks, and can choose the wrong order."], "structure": {"cell": {"a": 2.99, "c": 14.945}, "sites": [["V", "1a", 0, 0, 0], ["V", "2g", 0, 0, 0.2017], ["V", "2g", 0, 0, 0.4036], ["Mn", "1d", 0.5, 0.5, 0.5], ["Ru", "2h", 0.5, 0.5, 0.0998], ["Ru", "2h", 0.5, 0.5, 0.3003]], "relaxed_in": "r²SCAN", "starting_structure": "a calculated one from the Alexandria database"}, "values": {"log_moment_slope_with_log_volume": 3.7, "hydrostatic_bulk_modulus_GPa": 196}, "ground_state": {"method": "r²SCAN", "program": "dft", "energy_above_hull_meV_per_atom": 55, "magnetic_order": "ferrimagnetic"}, "notes_on_the_results": {"notes": ["With 2% less and more volume (steps of 0.02 in ln V), and the shape and atoms relaxed, in the same magnetic order, the pressure changes by +4.12 and −3.72 GPa, which is a bulk modulus of 196 GPa. Each 1% of volume changes a by 0.33% and c by 0.34%.", "The integral of the spin density's size, which is 1.00 μB per atom, changes by −7.46% when squeezed and by +7.35% when stretched, so d ln m/d ln V is 3.70. The net moment changes by −0.080 and +0.112 μB per formula unit."]}, "run_times": {"this_property": ["r²SCAN relaxation in a fixed cell, 5 runs (10 atoms, 676 k-points, spin-polarised): from 20 s (1 step) to 58 s (4 steps) on 16 vCPUs, summing to 2.6 min."]}}